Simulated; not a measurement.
{"formula": "Cu3Ag", "space_group": "P6_3/mmc", "property": "optical response and colour of a metal", "method": {"name": "r²SCAN", "program": "dft", "known_error": "In our tests on 21 metals, its reflectance near 633 nm missed the measured one by 4 percentage points in the median, but by 19 to 28 in copper, TiN and AuAl₂, and in an earlier test by 38 in VN."}, "notes": ["The spectrum is that of independent particles, without local fields or spin–orbit coupling. The free electrons' damping isn't calculated, but taken as 0.1 eV. The transitions between bands are smeared by 0.1 eV, and their lifetimes, which would smooth peaks and dips, are left out.", "A reflectance is a flat surface's at normal incidence, and the colour is that of its mirror reflection in daylight. They and ε are means over polarisations. The film is free-standing and has that mean ε, and the sunlight is AM1.5G. The sphere is far smaller than the wavelength, and a value for a range is a mean over photon energy.", "r²SCAN puts the filled d bands of Cu and Ag too high, so any transitions from them begin too low, in a true metal by some tenths of an eV.", "The lowest plasmon is taken as the first energy at which ε₁ rises through zero with an ε₂ under 2, or under 5 if that zero is sharp."], "caution": "The crystal's structure or ground state is in some doubt; see the notes after the results.", "values": {"unscreened_plasma_energy_of_free_electrons_eV": 8.51, "least_unscreened_plasma_energy_over_polarisations_eV": 8.22, "polarisation_of_plasmon_and_onset": "none, as they are those of the mean ε", "lowest_plasmon_eV": null, "interband_onset_eV": null, "reflectance_percent": {"450 nm": 60, "550 nm": 68, "633 nm": 69, "650 nm": 70}, "permittivity_at_633_nm": {"ε1": -11, "ε2": 11}, "interband_ε2": {"0.5 eV": 11, "0.75 eV": 3.2, "1 eV": 1.6, "1.25 eV": 2.1, "1.5 eV": 6.9, "2 eV": 10, "3 eV": 6.9, "5 eV": 4.0}, "plasmonic_quality_−ε1/ε2_at_633_nm": 0.97, "colour_CIELAB": {"L*": 86, "a*": -1, "b*": 6, "C*": 6}, "sunlight_absorbed_by_an_opaque_piece_percent": 21, "daylight_through_a_10_nm_film_percent": 34, "width_of_hyperbolic_range_eV": 0.0, "absorption_of_a_small_sphere_in_water_um2_per_um3": {"400 to 700 nm": 25, "700 to 1350 nm": 2.4}, "mean_interband_ε2_from_800_to_2500_nm": 3.8}, "structure": {"cell": {"a": 5.292, "c": 4.273}, "sites": [["Cu", "6h", 0.8399, 0.6798, 0.25], ["Ag", "2c", "1/3", "2/3", 0.25]], "relaxed_in": "r²SCAN", "starting_structure": "a calculated one from the Alexandria database"}, "ground_state": {"method": "r²SCAN", "program": "dft", "energy_above_hull_meV_per_atom": 102, "magnetic_order": "none"}, "notes_on_the_results": {"notes": ["The free electrons' plasma energy is 8.51 eV (8.2 across c and 9.0 along c). The mean ε₁ first rises through zero at 7.17 eV, but with an ε₂ of 2.4 that is too damped to count as a plasmon. With such a loss a zero counts only if its width is under a fifth of its energy, and this one's width is 3.14 eV. The mean ε has no plasmon up to 22 eV.", "Up to 8 eV, the mean ε₂ of the transitions between bands has a local peak of 10 at 2.1 eV. It is already over 1 at 0.3 eV, the lowest energy that is looked at, so no onset is given.", "The absorption of a small sphere of it in water has no strong, clear peak between 0.5 and 5 eV, but rises to 116 μm² per μm³ by 5 eV. The sphere's plasmon needs ε₁ near −3.5 and a small ε₂.", "The remaining notes are on the crystal's structure and ground state.", "Another structure of this formula, one from OQMD in space group P4/nmm, lies 44 meV per atom below the crystal."]}, "run_times": {"this_property": ["r²SCAN single point with independent-particle optics (8 atoms, 640 k-points, 112 bands, k·p interpolation between the k-points): 2.5 min on 4 vCPUs (Intel Xeon)."]}}